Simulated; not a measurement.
{"formula": "LaCu2SbAs", "space_group": "P4/nmm", "property": "optical response and colour of a metal", "method": {"name": "r²SCAN", "program": "our DFT code", "known_error": "In our tests on 21 metals, its reflectance near 633 nm missed the measured one by 4 percentage points in the median, but by 19 to 28 in copper, TiN and AuAl₂, and in an earlier test by 38 in VN."}, "notes": ["The spectrum is that of independent particles, without local fields or spin–orbit coupling. The free electrons' damping isn't calculated, but taken as 0.1 eV. The transitions between bands are smeared by 0.1 eV, and their lifetimes, which would smooth peaks and dips, are left out.", "A reflectance is a flat surface's at normal incidence, and the colour is that of its mirror reflection in daylight. They and ε are means over polarisations. The film is free-standing and has that mean ε, and the sunlight is AM1.5G. The sphere is far smaller than the wavelength, and a value for a range is a mean over photon energy.", "r²SCAN puts the filled d bands of Cu too high, so any transitions from them begin too low, in a true metal by some tenths of an eV. r²SCAN misplaces the f levels of La, so the transitions from or to them are unreliable.", "The lowest plasmon is taken as the first energy at which ε₁ rises through zero with an ε₂ under 2, or under 5 if that zero is sharp. The strongest peak of energy loss can lie far higher. Over 8 eV ε₁ often grazes zero, so the plasmon can be many eV wide, and another zero could have counted. Its energy hasn't been tested against measurement."], "structure": {"origin_choice": 2, "cell": {"a": 4.513, "c": 9.955}, "sites": [["La", "2c", 0.25, 0.25, 0.2664], ["Cu", "2a", 0.75, 0.25, 0], ["Cu", "2c", 0.25, 0.25, 0.604], ["Sb", "2c", 0.25, 0.25, 0.8611], ["As", "2b", 0.75, 0.25, 0.5]], "relaxed_in": "r²SCAN", "starting_structure": "a calculated one from the Open Quantum Materials Database"}, "values": {"unscreened_plasma_energy_of_free_electrons_eV": 3.93, "least_unscreened_plasma_energy_over_polarisations_eV": 1.89, "polarisation_of_plasmon_and_onset": "across c", "lowest_plasmon_eV": 14.68, "interband_onset_eV": null, "reflectance_percent": {"450 nm": 52, "550 nm": 52, "633 nm": 50, "650 nm": 49}, "permittivity_at_633_nm": {"ε1": 7.3, "ε2": 21}, "interband_ε2": {"0.5 eV": 29, "0.75 eV": 27, "1 eV": 15, "1.25 eV": 14, "1.5 eV": 18, "2 eV": 20, "3 eV": 15, "5 eV": 7.4}, "colour_CIELAB": {"L*": 77, "a*": -2, "b*": -1, "C*": 2}, "sunlight_absorbed_by_an_opaque_piece_percent": 47, "daylight_through_a_10_nm_film_percent": 21, "width_of_hyperbolic_range_eV": 0.0, "absorption_of_a_small_sphere_in_water_um2_per_um3": {"400 to 700 nm": 13, "700 to 1350 nm": 6.2}, "mean_interband_ε2_from_800_to_2500_nm": 20}, "ground_state": {"method": "r²SCAN", "program": "our DFT code", "energy_above_hull_meV_per_atom": 60, "magnetic_order": "none"}, "repeats": [{"of": "a metal's optical spectrum", "report": ["Where the record gives no value, any figure that this repeat has for it isn't a value either.", "Optical spectrum by independent particles, in VASP with r²SCAN, on the structure that r²SCAN relaxed in our DFT code, without local fields or spin–orbit coupling. It takes from our DFT code what the highest bands add to ε₁. The free electrons' damping isn't calculated, but taken as 0.1 eV. VASP smears the transitions by 0.25 eV, against 0.1 in our DFT code, so more of the lowest ones' absorption can show at 0.5 eV.", "The free electrons' plasma energy is 4.04 eV (4.8 across c and 1.8 along c). The plasmon is given for light polarised across c, where the crystal conducts best. That polarisation's ε₁ first rises through zero at 1.33 eV, but with an ε₂ of 14 that is too damped to count as a plasmon. The lowest zero that is sharp, or has little loss, is the plasmon at 14.73 eV.", "The transitions between bands give a mean ε₂ of 34 at 0.5 eV, 18 at 1 eV, 20 at 2 eV, 15 at 3 eV and 7.5 at 5 eV. Up to 8 eV, it has a peak of 21 at 2.2 eV. For light polarised across c, their ε₂ is already over 1 at 0.3 eV, the lowest energy that is looked at, so no onset is given. A clear window, in which it stays under 1 just above the plasmon, is looked for only where the plasmon lies under 5 eV.", "At 633 nm (1.96 eV) the mean ε is 7.3 + 20i, which carries no surface plasmon at this wavelength, so that the quality −ε₁/ε₂ counts as 0, and a flat surface reflects 50%, as a mean over polarisations. By axis it reflects 48% across c and 53% along c, a contrast of 5 points.", "It reflects 52% at 450 nm, 52% at 550 nm and 49% at 650 nm. In daylight that is a lightness L* of 77, with a* = −1 (red is positive and green negative) and b* = −1 (yellow is positive and blue negative), for a chroma of 1.", "An opaque piece absorbs 47% of sunlight (AM1.5G), and a free film 10 nm thick, with its ε averaged over directions, would pass 21% of daylight.", "A sphere of it in water, far smaller than the wavelength, has a cross-section for absorption, in μm² for each μm³, of 13 from 400 to 700 nm and 6.2 from 700 to 1350 nm, as means over photon energy. It has no strong, clear peak between 0.5 and 5 eV, but rises to 64 by 5 eV. The sphere's plasmon needs ε₁ near −3.5 and a small ε₂.", "From 800 to 2500 nm the transitions between bands give a mean ε₂ of 20. Within that range their ε₂ is 34 at 0.5 eV, 24 at 0.75 eV, 18 at 1 eV, 15 at 1.25 eV and 17 at 1.5 eV.", "From 0.3 eV, the lowest energy that is looked at, to 1.32 eV, ε₁ is negative for one polarisation and positive for another, and that is the widest of several such stretches. But to count as hyperbolic it has to be larger in size than ε₂ in both, and no such range is 0.05 eV wide. Within that stretch it comes nearest at 0.76 eV, where ε is −26 + 33i across c and 13 + 16i along c.", "These values are from the mean of the spectra on several k-meshes, whose plasma energies are 4.0, 4.0 and 4.1 eV."]}], "notes_on_the_results": {"notes": ["The free electrons' plasma energy is 3.93 eV (4.6 across c and 1.9 along c). The plasmon is given for light polarised across c, where the crystal conducts best. That polarisation's ε₁ first rises through zero at 1.31 eV, but with an ε₂ of 13 that is too damped to count as a plasmon. The lowest zero that is sharp, or has little loss, is the plasmon at 14.68 eV.", "Up to 8 eV, the mean ε₂ of the transitions between bands has a local peak of 21 at 2.2 eV. For light polarised across c, the ε₂ of the transitions between bands is already over 1 at 0.3 eV, the lowest energy that is looked at, so no onset is given. A clear window, in which it stays under 1 just above the plasmon, is looked for only where the plasmon lies under 5 eV.", "At 633 nm, depending on the polarisation, it reflects 47% across c and 54% along c, a contrast of 7 points.", "The absorption of a small sphere of it in water has no strong, clear peak between 0.5 and 5 eV, but rises to 64 μm² per μm³ by 5 eV. The sphere's plasmon needs ε₁ near −3.5 and a small ε₂.", "From 0.51 eV to 1.30 eV, ε₁ is negative for one polarisation and positive for another, and that is the widest of several such stretches. But to count as hyperbolic it has to be larger in size than ε₂ in both, and no such range is 0.05 eV wide. Within that stretch it comes nearest at 0.84 eV, where ε is −25 + 26i across c and 15 + 15i along c."]}, "run_times": {"this_property": ["Our DFT code, r²SCAN single point with independent-particle optics (10 atoms, 294 k-points, 147-point k-mesh for the optics, 163 bands, k·p interpolation between the k-points): 96 s on 4 vCPUs (AMD EPYC)."]}}